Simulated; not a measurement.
{"formula": "NaPr3Ge4O13", "space_group": "P-1", "property": "Bader charges", "method": {"name": "r²SCAN, with Bader's analysis of the density", "program": "our DFT code", "known_error": "In our tests on ten compounds of lanthanides with 4f in the core, our DFT code's charge on the lanthanide was 0.03 to 0.08 e higher than VASP's, and no other element's differed by more."}, "notes": ["Sites are numbered by element in the order of the structure's list, and are given only where an element's atoms differ by 0.05 e or more.", "A Bader charge is not an oxidation state: in a salt it's usually smaller, and in an alloy it also counts how the atoms share the space.", "Our own script averages the atoms' charges, and gives any maximum of the density on a bond between two like atoms of a non-metal or metalloid to those atoms.", "The remaining notes are on the crystal's structure and ground state.", "Pr is calculated as trivalent, with its 4f electrons held in the core, so their moment and levels are left out. Its PAW file is pslibrary's, regenerated with an added f projector that was set by agreement with VASP.", "Pr's filled 4f level can really lie above the anions' bands, and narrow the gap greatly.", "The gap in r²SCAN is usually too narrow, unless a real 4f level lies inside it."], "values": {"mean_charges_e": {"Na": 0.89, "Pr": 2.3, "Ge": 2.44, "O": -1.35}, "charges_of_unlike_sites_e": {"O1": -1.33, "O2": -1.37, "O3": -1.36, "O4": -1.34, "O5": -1.36, "O6": -1.38, "O7": -1.35, "O8": -1.35, "O9": -1.34, "O10": -1.36, "O11": -1.33, "O12": -1.36, "O13": -1.32}, "mean_basin_volumes_Å3": {"Na": 8.5, "Pr": 17.0, "Ge": 7.8, "O": 14.8}}, "structure": {"cell": {"a": 6.884, "b": 7.122, "c": 11.959, "alpha": 102.26, "beta": 98.69, "gamma": 91.27}, "sites": [["Na", "2i", 0.1243, 0.3089, 0.3489], ["Pr", "2i", 0.0495, 0.8254, 0.3539], ["Pr", "2i", 0.2784, 0.5881, 0.8649], ["Pr", "2i", 0.4465, 0.9609, 0.1666], ["Ge", "2i", 0.1158, 0.1022, 0.8997], ["Ge", "2i", 0.2251, 0.4376, 0.1226], ["Ge", "2i", 0.3091, 0.6558, 0.5951], ["Ge", "2i", 0.4059, 0.2231, 0.5656], ["O", "2i", 0.0506, 0.2912, 0.0097], ["O", "2i", 0.0644, 0.5133, 0.2201], ["O", "2i", 0.1019, 0.9898, 0.1929], ["O", "2i", 0.1499, 0.6139, 0.4678], ["O", "2i", 0.1892, 0.0809, 0.5179], ["O", "2i", 0.2464, 0.2262, 0.8178], ["O", "2i", 0.2453, 0.808, 0.7158], ["O", "2i", 0.2868, 0.9518, 0.9553], ["O", "2i", 0.322, 0.4375, 0.6491], ["O", "2i", 0.3563, 0.609, 0.0726], ["O", "2i", 0.4081, 0.8537, 0.3446], ["O", "2i", 0.408, 0.2938, 0.1676], ["O", "2i", 0.4543, 0.2829, 0.4345]], "relaxed_in": "r²SCAN", "starting_structure": "a calculated one from the Materials Project"}, "ground_state": {"method": "r²SCAN", "program": "our DFT code", "energy_above_hull_meV_per_atom": 0, "magnetic_order_without_4f_moments": "none"}, "run_times": {"this_property": ["Our DFT code, r²SCAN single point with Bader charges (42 atoms, 90 k-points): 52 s on 16 vCPUs (AMD EPYC)."]}}